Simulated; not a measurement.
{"film": "WSi2", "face": "tetragonal WSi₂(112)", "precursor": "W(CO)6", "co_reactants": ["SiH4", "H2"], "about": "A calculated cycle of thermal atomic layer deposition (ALD), in growth on one face of the film itself, so it says nothing of nucleation on another material. Its values are calculated, and use a measurement only where they say so. The precursor and the process may never have been tried, and volatility wasn't calculated. * marks an adsorbed species, (g) a gas and (s) a solid. Formulas show which atoms are joined, and no multiple bonds.", "caveat": "In rev-vdW-DF2's tests of this slab with Cl, CO and an adatom, a finer k-mesh than the energies' moved an energy of adsorption by up to 0.005 eV (0.3%), a wider cell (where the site was the same) by 0.04 eV (2.4%), and more held layers by 0.09 eV (5.5%), where the percentages are of those energies' mean size. Its outer atoms shift off their symmetric places, in patterns that lie within 0.02 eV a cell of one another. The film is taken to be this form of the crystal, though it may grow in another, or be amorphous.", "series": ["Thermal ALD on tetragonal WSi₂(112) with SiH4 and then H2, in which the metal's precursor changes", "Thermal ALD on tetragonal WSi₂(112) from W(CO)6, in which the co-reactant changes", "Thermal ALD from W(CO)6 and SiH4 and then H2, in which the film or its face changes"], "conditions": "W(CO)6 at 10 Pa for 2 s, then SiH4 at 100 Pa for 10 s, then H2 at 100 Pa for 10 s, each followed by 5 s in vacuum.", "method": {"slab": "The slab was cut from the crystal at rev-vdW-DF2's lattice (a = 3.226, c = 7.858 Å), and is 8.4 Å thick, with its lowest 57% of atoms held and Si outermost. In rev-vdW-DF2 it had the lowest surface energy of 19 endings of 9 low-index faces that aren't polar, each in its smallest cell, at chemical potentials midway between those of the film's equilibria with its two neighbouring solids.", "dft": "Plane-wave PAW DFT in our DFT code. Each adsorbed fragment and each step was calculated alone on a slab about 11 to 14 Å wide. Learned potentials proposed poses and paths, and rev-vdW-DF2 gave the structures and the adsorbates' harmonic vibrations. r²SCAN+rVV10, optB88-vdW and RPBE are single points on those. optB88-vdW is close kin to rev-vdW-DF2, so their agreement shows little. RPBE has no dispersion, and can leave a molecule unbound on those structures, which acts as a false barrier to its landing, so its kinetics means little for bulky precursors.", "network": "The steps were listed by rule: the loss of each ligand, the scissions of small fragments, chosen transfers of H and of ligands, and the ways to volatile products. A step outside that list may be faster. A metal complex or silane that any of our cycles doses is taken only in the pose in which it lands, even where a step makes it on the face. Some have a form that is lower by 0.2 to about 2 eV, so such a step can be far too slow. No step here joins C* to C2*, which can matter. ", "rates": "Harmonic transition-state theory, on the adsorbates' own modes less a saddle's lowest, with those under 50 cm⁻¹ raised to that, and ideal gases with their full entropy. There's no tunnelling, and equivalent paths count once. Diffusion and a molecule's landing in its adsorbed state are assumed to have no barrier. An atom joins or leaves a solid, with no barrier, as a bare adatom. On a flat face a lone one usually lies well above the solid, so the last ligand may leave more easily at a real step or island. A metal atom can also do so with one of the face's O, as at a kink, and in a further run with one halogen. Either can give etching, which may or may not be real. Where DFT's layers of a compound film's own elements, or of Al or Zn, gather into islands, atoms also pass straight between those and the solids, which can speed etching as well as growth, though a step's values are a lone adatom's. Other atoms first have to leave theirs.", "simulation": "Our own mean-field rate equations, with 15 sites a nm² and nothing fitted to measurements, ran from the clean face for up to 100 cycles. Residues can go on building up for thousands, so even a growth that isn't marked as still changing may later fall, or stop. By-products never return, one with a metal, Si or B but no C or H leaves no faster than its vapour pressure in that functional allows (where it isn't also a reactant, and the calculated solids and 100 Pa of O2 can make it up; RPBE's is often many powers of ten above the others', and can give false etching), and the face keeps its structure. In a cycle, residues stay on top and block the face, and a solid that their chemical potentials favour is only noted. The precursor was also run by itself, on the steps that all its cycles on this face share, and once more with its metal's carbides, nitrides, oxides and phosphides free to grow and one atomic layer of the film within reach. Any carbon of its own can also become graphite, with no barrier, in a third such run, and in no other. In those three its own O, and its N except on a nitride, are crowded as its other fragments are. No other solid has a surface of its own, so the model can miss the growth of an oxide that ends a real window. The cycles ended sooner only where they repeated exactly, or were very slow to integrate. Any others are marked as still changing if their deposit varied by over 5% plus 0.005 atoms a nm² in the last 30, unless they swing. A swing's mean can depend on the time steps. The metal and each calculated compound of the film's two elements can grow, with no barrier to nucleation or to mixing, though a bare metal atom reaches a compound only through its pure solid, and one atomic layer of the earlier film can react in each cycle, or in the whole of a reactant's run by itself. Many windows rest on that depth. Si or B that nothing takes up stays adsorbed, so its dose limits itself by assumption. Bare foreign adatoms that are under 1e-20 a site name no solid, unless the face also holds islands of them, or bare carbon chains.", "crowding": "A fragment's binding weakens as in DFT's layers of it, or of one with the same two or more atoms other than H, and steeply beyond the densest, which a small cell can make too sharp for a large ligand. Any other, and NH3, is raised by the layer's spreading pressure times its van der Waals footprint, and if it's volatile by at most its binding. Any attraction in DFT's layers is left out, unless single atoms gather into islands. A gas with a calculated vapour pressure counts as volatile above 1e-4 Pa, a sharp switch that can itself start or stop the growth. Only this cycle's own layers lend their curves, so another cycle on this face may crowd the same fragment differently. A molecule that may lie on top of the layer takes almost no room, so one that evaporates slowly can pile up past a layer. A metal complex's saddle is raised as its reactants are, and any other by the mean of its two sides. There are no hydrogen bonds between unlike species, so NH3 and H2O are hindered too much. In 5678 of our rev-vdW-DF2 calculations of a fragment or a saddle in a layer of another, made after this rule was chosen, the mean rise was 0.52 eV, and 0.80 eV by this rule, whose mean error was 0.50 eV (77% of the rises' mean size). 40% of those layers were of O, CO, Cl or F, and 75% on pure metals. A full layer can jam, since a step's products need their whole size in it, which can give a false lack of growth. Growth can be very sensitive to those sizes: making one residue 7% smaller cut one cycle's a hundredfold, and giving fragments that differ only in H their own sizes, in place of one, moved some onsets by over 200 K, in several functionals alike. The model also assumes that H crowds only H, that bare metal atoms crowd only each other, that a co-reactant's own O, N, halogen, Si, B, Al or Zn species crowd only each other (but for O beside a halide or oxide precursor), and that all the rest crowd each other. In DFT's layers those groups do crowd each other. The assumption stands in for a real layer's defects and for reactions on top of it, so the groups' amounts can add up to more than a real face holds. One further run has a single group."}, "checks_against_measurements": ["This model missed our pass mark against published processes (70% of each outcome right, and temperatures within 50 K, better than guessing their median and 75% in order). So did an earlier version, whose cases guided its changes. It ran at its own doses, on flat faces, and is fitted to no case, but wasn't built blind to any. Growth counted, self-limited or not, at any temperature that the paper tried, unless one foreign solid stayed favoured. The figures are rev-vdW-DF2's. Its new cases are too few for a pass. Of 6 processes that grew the metal, it grew it in 3, but all of those are just old cases with one more dose. In 6 that grew an oxide or a nitride, it grew no metal, but nothing else either. For 7 precursors, its temperatures of decomposition were a mean 219 K from the published ones (42% of the absolute temperature; +162 K with its sign), or 120 K (23%; +40 K) if their carbon can become graphite, against 85 K for guessing their median. Many of the published ones are only upper bounds, and one is disputed. On the old cases, which are no test of the changes, it grew the metal in 19 of the 24 that did (RPBE in 4, and rev-vdW-DF2 in 2 if every adsorbate crowds every other), and wrongly in 3 of the 11 that didn't. It was off by 78 K (16%; +58 K) in 18 lowest reported temperatures of growth, against 47 K for guessing, and by 267 K (50%; +255 K) in 8 of decomposition, or 126 K (24%; +37 K) with graphite, against 86 K. Temperatures outside 50 to 650 °C count as those ends, and without graphite 9 of the 15 precursors didn't decompose below 650 °C. Most of the processes that grew the metal burn the ligands of Ru, Rh or Ir, and none confirms the model's growth from a chloride, or of a silicide or an aluminide.", "Against the tabulated enthalpies of 26 whole reactions of 12 precursors (halides, carbonyls and RuO₄), for each molecule of precursor, the mean absolute error was 1.57 eV (47% of the mean size) in rev-vdW-DF2, 1.59 (47%) in r²SCAN+rVV10, 1.94 (57%) in optB88-vdW and 1.76 (52%) in RPBE. Every one was too far uphill in every method, so the methods' spread doesn't show this error. VASP repeated three of them in all but RPBE, and was a further 0.05 to 0.36 eV uphill (2% to 13% of the error). In rev-vdW-DF2, 93 differences between them of over 0.3 eV (5.1 on average) were 15% off, and 95% had the right sign. So rev-vdW-DF2 missed our pass mark (0.5 eV and 15%). For 3 that burn two precursors' ligands, the mean absolute error was 5.53 eV (8.9% of the mean size) in rev-vdW-DF2, 4.46 (7.1%) in r²SCAN+rVV10, 5.67 (9.1%) in optB88-vdW and 4.88 (7.8%) in RPBE. So rev-vdW-DF2 missed our pass mark (the same).", "Against 15 barriers of small molecules on Ru, Rh, Ir and NiAl, derived from measurements (three are those of functionals that match molecular beams, one of them RPBE), the mean absolute error was 0.41 eV (46% of the mean size) in rev-vdW-DF2, 0.50 (55%) in r²SCAN+rVV10, 0.35 (39%) in optB88-vdW and 0.16 (18%) in RPBE. On average rev-vdW-DF2 put the 7 from the gas 0.56 eV (77%) too low, the 5 splittings on the surface 0.29 eV (31%) too low and the 3 recombinations 0.28 eV (22%) too high. In rev-vdW-DF2, 29 differences between them of over 0.2 eV (0.87 on average) were 58% off, and 86% had the right sign. So rev-vdW-DF2 missed our pass mark (0.2 eV and 25%, with differences under 50% off and 85% right in sign). RPBE met it. Trends between faces are barely tested. No measured case had a halogen, a precursor or a large ligand, or was on Mo or a silicide.", "Against 9 binding energies of H, O and small molecules on Ru, Rh and Ir, derived from measurements, the mean absolute error was 0.33 eV (29% of the mean size) in rev-vdW-DF2, 0.49 (43%) in r²SCAN+rVV10, 0.33 (29%) in optB88-vdW and 0.29 (25%) in RPBE. In rev-vdW-DF2, all of them were too strong. RPBE's error is mostly that of NH₃ and two alkanes, which it binds too weakly or not at all. In rev-vdW-DF2, 7 differences between them of over 0.2 eV (0.61 on average) were 25% off, and 100% had the right sign. So rev-vdW-DF2 missed our pass mark (0.2 eV and 25%, with differences under 50% off and 85% right in sign). Trends between faces are barely tested. No measured case had a halogen, a precursor or a large ligand, or was on Mo or a compound."], "this_network": {"fragments": 43, "steps": {"with a saddle": 59, "with no saddle on their lowest proposed path": 2, "dropped, since a fragment of theirs falls apart by itself": 1}, "layers": 14}, "how_steps_are_given": "Each functional's list is the reaction energy and the barrier (electronic, in eV), and log10 of the rate constant per second at 200, 300 and 400 °C. All are for the bare face, and count from reactants that lie apart, so crowding changes them. A rate is the constant times each reactant's coverage, and a landing's is for one site at its dose's pressure. The bonds and the prefactor are rev-vdW-DF2's, and the prefactor goes with the electronic barrier at 300 °C. The lists of fastest steps rank only scissions, chosen transfers and desorption, and not additions or most other reverse steps, which may be faster.", "cycle": {"simulation": "rev-vdW-DF2's at 250 °C", "outcome": "self-limited growth, with solid SiC favoured", "its last cycle's balance for each W atom, to two figures, without traces but with side reactions, which an endless supply of gas can make huge": "W(CO)6(g) + 2 SiH4(g) → WSi2(s) + 6 CO(g) + 4 H2(g)", "route": "One closed route along that cycle's net flows, for one unit of WSi2. Others run beside it, so its net reaction needn't be the balance. On balance this route takes up no H2.", "net": {"reaction": "W(CO)6(g) + 2 SiH4(g) → WSi2(s) + 6 CO(g) + 4 H2(g)", "electronic energy, and free energy at 200, 300 and 400 °C with each gas at 1 bar, in eV": {"rev-vdW-DF2": [3.61, -1.15, -2.05, -2.95], "r²SCAN+rVV10": [3.74, -1.02, -1.92, -2.82], "optB88-vdW": [4.03, -0.73, -1.63, -2.52], "RPBE": [3.49, -1.28, -2.17, -3.07]}, "agreement": "The functionals agree on the sign at 300 °C, where they differ by up to 0.54 eV, or 28% of its mean size.", "by_other_methods": {"about": "Enthalpy at 298 K, partly from measurement. The gases and the solid's free atoms are in each method, in Gaussians, with rev-vdW-DF2's vibrations. The atoms condense by their elements' measured enthalpies of sublimation (CRC Handbook, 2000), and a compound forms from its elements in rev-vdW-DF2. It has no spin–orbit coupling, whose lowering of a heavy atom would put deposition further downhill. No rate or simulation uses it. Against the tabulated enthalpies of 12 reductions of gaseous halides and oxides by H₂, the mean absolute error was 0.46 eV (20% of the mean size) in ωB97M-V, 0.55 (23%) in ωB97M(2) and 0.35 (15%) in CCSD(T). So ωB97M-V missed our pass mark (0.5 eV and 15%). On the 26 reactions by which the slabs' methods were checked, the mean absolute error was 0.72 eV (21% of the mean size) in ωB97M-V, 0.85 (25%) in ωB97M(2) and 0.32 (9.4%) in CCSD(T). On the 3 that burn ligands, the mean absolute error was 1.68 eV (2.7% of the mean size) in ωB97M-V, 1.68 (2.7%) in ωB97M(2) and 0.32 (2.1%) in CCSD(T) (on the 1 that gave a value). No scored case had Rh or Ir.", "enthalpy_at_25_°C_eV": {"CCSD(T)": 1.19, "ωB97M-V": 0.99, "ωB97M(2)": 2.09}}}, "doses": [{"dose": "W(CO)6", "sum": "W(CO)6(g) → W(CO)2* + 4 CO(g)", "steps": [{"step": "W(CO)6(g) → W(CO)6*", "rev-vdW-DF2": [-0.75, 0.0, 3.6, 3.6, 3.6], "r²SCAN+rVV10": [-0.94, 0.0, 3.6, 3.6, 3.6], "optB88-vdW": [-0.85, 0.0, 3.6, 3.6, 3.6], "RPBE": [0.83, 0.83, -11.0, -9.3, -8.1]}, {"step": "W(CO)6* → W(CO)5* + CO*", "rev-vdW-DF2": [-0.4, 0.28, 8.9, 9.4, 9.8], "r²SCAN+rVV10": [-0.49, 0.18, 10.0, 10.3, 10.5], "optB88-vdW": [0.37, 8.0, 8.6, 9.1], "RPBE": [-0.07, 0.5, 6.6, 7.5, 8.2], "bonds_at_the_saddle": "W–C 2.74 Å", "log10_prefactor": 11.9}, {"step": "W(CO)5* → W(CO)4* + CO*", "rev-vdW-DF2": [-0.48, 6.4, 7.7, 8.6], "r²SCAN+rVV10": [-0.35, 0.78, 5.0, 6.5, 7.5], "optB88-vdW": [-0.27, 0.68, 6.1, 7.4, 8.3], "RPBE": [-0.35, 0.35, 9.6, 10.3, 10.8], "bonds_at_the_saddle": "W–C 2.99 Å", "log10_prefactor": 13.4}, {"step": "W(CO)4* → W(CO)3* + CO*", "note": "Its lowest proposed path had no saddle. Any further barrier is the height of a pose on that path over the lowest one.", "rev-vdW-DF2": [-0.21, 10.1, 10.6, 11.1], "r²SCAN+rVV10": [-0.13, 10.0, 10.6, 11.0], "optB88-vdW": [-0.24, 0.24, 10.5, 11.0, 11.4], "RPBE": [-0.45, 0.05, 12.5, 12.7, 12.8], "log10_prefactor": 13.2}, {"step": "W(CO)3* → W(CO)2* + CO*", "rev-vdW-DF2": [0.47, 0.75, 4.9, 6.2, 7.2], "r²SCAN+rVV10": [0.54, 0.83, 4.1, 5.6, 6.6], "optB88-vdW": [0.45, 0.78, 4.5, 5.9, 6.9], "RPBE": [0.47, 0.87, 3.6, 5.2, 6.3], "bonds_at_the_saddle": "W–C 2.30 Å", "log10_prefactor": 12.8}, {"step": "CO* → CO(g)", "times": "4", "rev-vdW-DF2": [0.85, 0.85, 7.6, 9.1, 10.0], "r²SCAN+rVV10": [0.83, 0.83, 7.9, 9.3, 10.2], "optB88-vdW": [0.82, 0.82, 7.9, 9.3, 10.2], "RPBE": [0.4, 0.4, 12.5, 13.1, 13.1], "log10_prefactor": 16.5}]}, {"dose": "SiH4", "sum": "W(CO)2* + 2 SiH4(g) → WSi2(s) + 2 CO(g) + 4 H2(g)", "steps": [{"step": "W(CO)2* → W(CO)* + CO*", "rev-vdW-DF2": [1.36, 1.37, -2.3, 0.2, 2.0], "r²SCAN+rVV10": [1.5, 1.5, -3.2, -0.5, 1.4], "optB88-vdW": [1.35, 1.39, -2.5, 0.0, 1.8], "RPBE": [1.43, 1.55, -4.2, -1.4, 0.6], "bonds_at_the_saddle": "W–C 2.56 Å", "log10_prefactor": 12.2}, {"step": "SiH4(g) → SiH4*", "times": "2", "rev-vdW-DF2": [-0.23, 0.0, 5.2, 5.1, 5.1], "r²SCAN+rVV10": [-0.23, 0.0, 5.2, 5.1, 5.1], "optB88-vdW": [-0.28, 0.0, 5.2, 5.1, 5.1], "RPBE": [0.1, 0.1, 3.1, 3.6, 3.9]}, {"step": "W(CO)* → W* + CO*", "rev-vdW-DF2": [1.33, 1.33, -1.6, 1.0, 2.6], "r²SCAN+rVV10": [1.52, 1.52, -3.6, -0.7, 1.3], "optB88-vdW": [1.31, 1.31, -1.4, 1.0, 2.7], "RPBE": [1.48, 1.48, -3.7, -1.0, 0.9], "bonds_at_the_saddle": "W–C 2.76 Å", "log10_prefactor": 12.6}, {"step": "SiH4* → SiH3* + H*", "times": "2", "rev-vdW-DF2": [-1.17, 0.45, 6.5, 7.3, 7.8], "r²SCAN+rVV10": [-1.36, 0.38, 7.4, 8.0, 8.4], "optB88-vdW": [-1.15, 0.55, 5.5, 6.4, 7.1], "RPBE": [-1.18, 0.59, 5.0, 6.1, 6.8], "bonds_at_the_saddle": "Si–H 1.80 Å", "log10_prefactor": 11.3}, {"step": "SiH3* → SiH2* + H*", "times": "2", "note": "Its lowest proposed path had no saddle. Any further barrier is the height of a pose on that path over the lowest one.", "rev-vdW-DF2": [-0.42, 9.0, 9.4, 9.7], "r²SCAN+rVV10": [-0.56, 0.19, 9.8, 10.0, 10.2], "optB88-vdW": [-0.34, 0.38, 7.6, 8.3, 8.7], "RPBE": [0.48, 6.6, 7.5, 8.0], "log10_prefactor": 11.7}, {"step": "SiH2* → SiH* + H*", "times": "2", "rev-vdW-DF2": [-0.21, 0.56, 7.1, 8.1, 8.8], "r²SCAN+rVV10": [-0.27, 0.63, 6.3, 7.4, 8.2], "optB88-vdW": [-0.2, 0.6, 6.6, 7.7, 8.4], "RPBE": [-0.22, 0.63, 6.4, 7.5, 8.2], "bonds_at_the_saddle": "Si–H 2.01 Å", "log10_prefactor": 13.0}, {"step": "CO* → CO(g)", "times": "2", "values": "as above"}, {"step": "SiH* → Si* + H*", "times": "2", "rev-vdW-DF2": [-0.42, 0.31, 10.1, 10.7, 11.0], "r²SCAN+rVV10": [-0.38, 0.47, 8.4, 9.3, 9.8], "optB88-vdW": [-0.35, 0.35, 9.7, 10.3, 10.7], "RPBE": [-0.48, 0.28, 10.4, 10.9, 11.2], "bonds_at_the_saddle": "Si–H 2.09 Å", "log10_prefactor": 13.4}, {"step": "2 H* → H2*", "times": "4", "rev-vdW-DF2": [1.08, 1.73, -4.5, -1.4, 0.8], "r²SCAN+rVV10": [1.31, 1.92, -6.5, -3.0, -0.6], "optB88-vdW": [1.08, 1.8, -5.2, -2.0, 0.3], "RPBE": [1.06, 1.8, -5.1, -1.9, 0.3], "bonds_at_the_saddle": "H–H 0.95 Å", "log10_prefactor": 13.8}, {"step": "H2* → H2(g)", "times": "4", "rev-vdW-DF2": [0.06, 0.06, 11.3, 11.2, 11.2], "r²SCAN+rVV10": [0.06, 0.06, 11.4, 11.3, 11.2], "optB88-vdW": [0.08, 0.08, 11.1, 11.1, 11.1], "RPBE": [-0.02, 0.0, 12.2, 12.0, 11.8], "log10_prefactor": 11.8}, {"step": "W* → W(s)", "reaction_energy_eV": {"rev-vdW-DF2": -1.45, "r²SCAN+rVV10": -1.53, "optB88-vdW": -1.44, "RPBE": -1.31}}, {"step": "1/2 W(s) + Si* → 1/2 WSi2(s)", "times": "2", "reaction_energy_eV": {"rev-vdW-DF2": -0.52, "r²SCAN+rVV10": -0.62, "optB88-vdW": -0.48, "RPBE": -0.51}}]}]}, "competing_reactions": {"fastest_steps_of_each_reactant_and_ligand": {"W(CO)6*": [{"step": "W(CO)6* → W(CO)6(g)", "rev-vdW-DF2": [0.75, 0.75, 10.9, 12.2, 13.0], "r²SCAN+rVV10": [0.94, 0.94, 8.9, 10.5, 11.6], "optB88-vdW": [0.85, 0.85, 9.8, 11.3, 12.3], "RPBE": [-0.83, 0.0, 13.0, 13.1, 13.1], "log10_prefactor": 18.7}, {"step": "W(CO)6* → W(CO)5* + CO*", "values": "as above"}], "SiH4*": [{"step": "SiH4* → SiH4(g)", "rev-vdW-DF2": [0.23, 0.23, 11.5, 11.7, 11.8], "r²SCAN+rVV10": [0.23, 0.23, 11.5, 11.7, 11.8], "optB88-vdW": [0.28, 0.28, 11.0, 11.3, 11.5], "RPBE": [-0.1, 0.0, 13.0, 13.1, 13.1], "log10_prefactor": 13.7}, {"step": "SiH4* → SiH3* + H*", "values": "as above"}], "H2*": [{"step": "H2* → H2(g)", "values": "as above"}, {"step": "H2* → 2 H*", "rev-vdW-DF2": [-1.08, 3.4, 4.4, 5.1], "r²SCAN+rVV10": [-1.31, 0.6, 3.8, 4.8, 5.4], "optB88-vdW": [-1.08, 0.72, 2.7, 3.8, 4.6], "RPBE": [-1.06, 0.73, 2.5, 3.7, 4.5], "bonds_at_the_saddle": "H–H 0.95 Å", "log10_prefactor": 10.1}], "CO*": [{"step": "CO* → CO(g)", "values": "as above"}, {"step": "CO* → C* + O*", "rev-vdW-DF2": [-0.71, 0.88, 3.2, 4.7, 5.8], "r²SCAN+rVV10": [-0.95, 0.74, 4.6, 5.9, 6.8], "optB88-vdW": [-0.78, 0.86, 3.4, 4.9, 5.9], "RPBE": [-0.42, 1.13, 0.5, 2.5, 3.9], "bonds_at_the_saddle": "C–O 1.80 Å", "log10_prefactor": 12.4}]}, "the_precursor_alone": {"about": "One dose and purge of the precursor on the clean face at 400 °C, in rev-vdW-DF2's simulation.", "gases_given_off_less_taken_up_per_nm2": {"CO(g)": 170, "W(CO)6(g)": -28}, "left_on_each_nm2": {}, "one_of_its_routes": "W(CO)6(g) → W(s) + 6 CO(g)", "steps": [{"step": "W(CO)6(g) → W(CO)6*", "values": "as above"}, {"step": "W(CO)6* → W(CO)5* + CO*", "values": "as above"}, {"step": "W(CO)5* → W(CO)4* + CO*", "values": "as above"}, {"step": "W(CO)4* → W(CO)3* + CO*", "values": "as above"}, {"step": "W(CO)3* → W(CO)2* + CO*", "values": "as above"}, {"step": "W(CO)2* → W(CO)* + CO*", "values": "as above"}, {"step": "W(CO)* → W* + CO*", "values": "as above"}, {"step": "CO* → CO(g)", "times": "6", "values": "as above"}, {"step": "W* → W(s)", "values": "as above"}]}, "by_thermodynamics": {"about": "Each reactant's most favourable overall reaction by itself or with the film, whatever its rate, among the calculated solids and this network's gases, by rev-vdW-DF2's free energy at 300 °C.", "W(CO)6": {"reaction": "8/3 WSi2(s) + W(CO)6(g) → 3 SiO2(s) + 7/3 SiC(s) + 11/3 WC(s)", "electronic energy, and free energy at 200, 300 and 400 °C with each gas at 1 bar, in eV": {"rev-vdW-DF2": [-17.52, -15.44, -15.01, -14.57], "r²SCAN+rVV10": [-19.29, -17.21, -16.78, -16.34], "optB88-vdW": [-18.5, -16.43, -16.0, -15.56], "RPBE": [-12.77, -10.7, -10.27, -9.83]}, "agreement": "The functionals agree on the sign at 300 °C, where they differ by up to 6.51 eV, or 45% of its mean size."}, "SiH4": {"reaction": "SiH4(g) → Si(s) + 2 H2(g)", "electronic energy, and free energy at 200, 300 and 400 °C with each gas at 1 bar, in eV": {"rev-vdW-DF2": [-0.24, -0.74, -0.84, -0.94], "r²SCAN+rVV10": [-0.18, -0.69, -0.78, -0.88], "optB88-vdW": [-0.2, -0.7, -0.8, -0.9], "RPBE": [0.0, -0.51, -0.6, -0.7]}, "agreement": "The functionals agree on the sign at 300 °C, where they differ by up to 0.24 eV, or 32% of its mean size."}, "H2": "none"}, "decomposition_in_the_gas": {"method": "Single points in Gaussian bases in our DFT code, on PBE0-D3(BJ) structures, for the single steps that a search with the learned potential OrbMol-v2 found likeliest. Saddles have transition-state theory's rates, and bonds that break without one a ceiling, from rejoining at every collision. The rates are for 10 Pa of the vapour in 100 Pa of N2, and are forward ones alone, so less is lost where the products rejoin. Surfaces, chains and routes of several steps aren't counted, and can be far faster. Against 5 measured rates of silanes' and aluminium alkyls' eliminations at high pressure, the rates were off by a mean factor of 18.1 in ωB97M-V, 19.8 in PBE0-D3(BJ) and 86.0 in r²SCAN-D4. As free-energy barriers, in ωB97M-V, 8 differences between them of over 0.2 eV (0.68 on average) were 29% off, and 100% had the right sign. So ωB97M-V missed our pass mark (tenfold, with differences under 50% off and 85% right in sign). No transition metal's rate was checked, nor the slowing at low pressure. These rates aren't in the simulation.", "W(CO)6": {"no_result": "It isn't given here."}, "SiH4": {"fastest_at_400_°C": "SiH4 → SiH2 + H2", "doubts": ["This molecule is one of the check's. At 837 °C and high pressure, ωB97M-V's rate for single molecules is 7.4 times too slow."], "log10 of the calculated channels' forward rate per second at 200, 300 and 400 °C": {"ωB97M-V": [-13.9, -9.4, -6.3], "PBE0-D3(BJ)": [-14.8, -10.2, -6.9], "r²SCAN-D4": [-15.2, -10.5, -7.2], "ωB97M(2)": [-14.9, -10.2, -7.0], "CCSD(T)": [-14.4, -9.8, -6.7]}}, "H2": {"fastest_at_400_°C": "H2 → 2 H", "log10 of a ceiling on the calculated channels' forward rate per second at 200, 300 and 400 °C": {"ωB97M-V": [-39.8, -31.6, -25.8], "PBE0-D3(BJ)": [-38.0, -30.1, -24.5], "r²SCAN-D4": [-39.4, -31.3, -25.6], "ωB97M(2)": [-39.8, -31.6, -25.8], "CCSD(T)": [-40.2, -31.9, -26.1]}}}}, "simulated_growth": {"about": "Simulated every 25 °C. Growth is the metal's atoms a nm² in the last cycle, and counts from 0.15. It's unlimited, as in chemical vapour deposition, if it's over 30 or if a dose of the precursor by itself still deposits over a quarter as much after 200 to 1,900 s of it, on the shared steps, which lack any traps or routes that this cycle's add. That deposit may then still be changing, by tenfold or more. What one reactant deposits otherwise is named at about that share, and etching is a net loss of the metal. Such rates assume an endless supply of gas. Self-limited growth needn't be saturated, since the cycle may clear the residues that stop a reactant by itself. A window is where growth is self-limited, the metal's share of the deposit is within 9 at.% of the film's, the precursor doesn't go on depositing with its residues, and no foreign solid is named. One is named only if it's favoured at the end of every dose (in unlimited growth, of the precursor's), among the elements and the incomplete set of compounds, nearly all binary, that were calculated. The face also has to hold over one atom a nm² of each of its foreign elements, even if only in whole ligands, so a solid may be favoured within a window too. Of several, the one that gains most for each of its atoms is named, though another may be more stable. All four functionals put every checked deposition from a halide, a carbonyl or RuO4 too far uphill, by about half of its enthalpy's mean size, so a lack of growth, or etching, may be false even where they agree.", "doubt": "Any metal from the precursor by itself grows at this compound face's rates, though it would soon cover the face, so such growth may be false. The precursor's carbon has no sink in the model's main runs, so any that stays shuts the face, and limits the growth by assumption. A lack of deposition by the precursor alone, or a window's upper end, is therefore no sign that it's stable. In the other limit, if its carbon can also become graphite with no barrier, which may be too easy, the precursor alone first goes on depositing at 250 °C in rev-vdW-DF2. Only bare C atoms and chains become graphite, so any other fragments can jam the face, and delay that by over 100 K. Near or below the simulated amounts of Si*, DFT's layers rebuild the face or react, so their saturation is unsure, and a real face may go on reacting.", "rev-vdW-DF2": {"outcomes": {"50 to 200 °C": "no growth of WSi2, with solid SiC favoured", "225 to 250 °C": "self-limited growth, with solid SiC favoured", "275 to 325 °C": "unlimited growth, with solid SiC favoured", "350 °C": "unlimited growth, with solid WC favoured", "375 °C": "unlimited growth, with solid WC favoured; the precursor by itself deposits more if its residues can form WC", "400 to 650 °C": "unlimited growth"}, "°C": [100, 150, 200, 250, 300, 350, 400], "W in a cycle": [0, 0, 0.021, 0.97, 3.3, 7.6, 17], "Si in a cycle": [0, 0, 0.042, 1.9, 6.6, 15, 34], "W from the precursor alone, with no sink for its carbon": [0, 0, 0, 0.18, 2.6, 7.4, 15], "W from the precursor alone, if its residues can form solids, and its carbon graphite, with no barrier": [0, 0, 0, 0.18, 2.6, 7.8, 11], "still_changing_in_the_last_cycle": "375 to 475 °C", "C left in broken ligands by its first dose": [0, 0, 0, 0, 0, 0, 0.0083], "at_200_°C_where_the_cycles_give_no_growth": {"left_on_each_nm2": {"Si*": 9.0, "H*": 4.3, "W(CO)2*": 3.8}, "most_limiting_step": "W(CO)* → W* + CO*, in the dose and purge of H2. Its barrier on the bare face is 1.33 eV. Made ten times faster both ways, it raises the growth a few cycles later from 0.021 to 0.068, the most of 11 tried that pile up no residue. Over the last 20 of 200 more cycles the mean growth is 0.068 with that haste, and 0.021 without. It makes a bare adatom, which real growth may not need."}}, "r²SCAN+rVV10": {"outcomes": {"50 to 75 °C": "no growth of WSi2, with solid C favoured", "100 to 125 °C": "no growth of WSi2, with solid SiO2 favoured", "150 to 250 °C": "no growth of WSi2, with solid SiC favoured", "275 to 300 °C": "self-limited growth, with solid SiC favoured", "325 to 375 °C": "unlimited growth, with solid SiC favoured", "400 °C": "unlimited growth, with solid C favoured; the precursor by itself deposits more if its residues can form WC", "425 to 500 °C": "unlimited growth, with solid C favoured", "525 to 575 °C": "unlimited growth, with solid SiO2 favoured", "600 to 650 °C": "unlimited growth"}, "°C": [100, 150, 200, 250, 300, 350, 400], "W in a cycle": [0, 0, 0, 0.064, 1.9, 4.5, 14], "Si in a cycle": [0, 0, 0, 0.13, 3.7, 9.1, 27], "W from the precursor alone, with no sink for its carbon": [0, 0, 0, 0.0098, 0.39, 4.3, 11], "the same if its residues can form solids": [0, 0, 0, 0.0098, 0.39, 4.5, 16], "W from the precursor alone, if its residues can form solids, and its carbon graphite, with no barrier": [0, 0, 0, 0.0098, 0.39, 4.5, 16], "still_changing_in_the_last_cycle": "400 to 425 °C", "C left in broken ligands by its first dose": [0, 0, 0, 0, 0, 0, 0.011], "at_250_°C_where_the_cycles_give_no_growth": {"left_on_each_nm2": {"Si*": 14, "H*": 4.7, "W(CO)2*": 3.7, "SiH*": 0.23}, "most_limiting_step": "W(CO)* → W* + CO*, in the dose and purge of H2. Its barrier on the bare face is 1.52 eV. Made ten times faster both ways, it raises the growth a few cycles later from 0.064 to 0.22, the most of 13 tried that pile up no residue. Over the last 20 of 200 more cycles the mean growth is 0.22 with that haste, and 0.064 without. It makes a bare adatom, which real growth may not need."}}, "optB88-vdW": {"outcomes": {"50 to 75 °C": "no growth of WSi2, with solid C favoured", "100 to 200 °C": "no growth of WSi2, with solid SiC favoured", "225 to 250 °C": "self-limited growth, with solid SiC favoured", "275 to 325 °C": "unlimited growth, with solid SiC favoured", "350 °C": "unlimited growth, with solid WC favoured", "375 °C": "unlimited growth, with solid WC favoured; the precursor by itself deposits more if its residues can form WC", "400 °C": "unlimited growth; the precursor by itself deposits more if its residues can form WC", "425 to 650 °C": "unlimited growth"}, "°C": [100, 150, 200, 250, 300, 350, 400], "W in a cycle": [0, 0, 0.034, 1.4, 3.6, 9.4, 18], "Si in a cycle": [0, 0, 0.068, 2.7, 7.2, 19, 36], "W from the precursor alone, with no sink for its carbon": [0, 0, 0, 3.2, 9.2, 7.7], "the same if its residues can form solids": [0, 0, 0, 3.2, 9.7, 12], "W from the precursor alone, if its residues can form solids, and its carbon graphite, with no barrier": [0, 0, 0, 3.2, 9.7, 12], "still_changing_in_the_last_cycle": "375 to 500 °C", "C left in broken ligands by its first dose": [0, 0, 0, 0, 0, 0, 0.008], "at_200_°C_where_the_cycles_give_no_growth": {"left_on_each_nm2": {"H*": 5.2, "Si*": 4.8, "W(CO)2*": 3.8, "SiH2*": 0.12}, "most_limiting_step": "W(CO)* → W* + CO*, in the dose and purge of H2. Its barrier on the bare face is 1.31 eV. Made ten times faster both ways, it raises the growth a few cycles later from 0.034 to 0.1, the most of 13 tried that pile up no residue. Over the last 20 of 200 more cycles the mean growth is 0.1 with that haste, and 0.034 without. It makes a bare adatom, which real growth may not need."}}, "RPBE": {"outcomes": {"50 to 650 °C": "no growth of WSi2"}, "°C": [100, 150, 200, 250, 300, 350, 400], "W in a cycle": [0, 0, 0, 0, 0, 0, 0], "Si in a cycle": [0, 0, 0, 0, 0, 0, 0], "W from the precursor alone, with no sink for its carbon": [0, 0, 0, 0, 0, 0, 0], "W from the precursor alone, if its residues can form solids, and its carbon graphite, with no barrier": [0, 0, 0, 0, 0, 0, 0], "C left in broken ligands by its first dose": [0, 0, 0, 0, 0, 0, 0], "at_400_°C_where_the_cycles_give_no_growth": {"left_on_each_nm2": {"Si*": 6.4, "H*": 0.42}}}, "rev-vdW-DF2, if every adsorbate crowds every other": {"50 to 150 °C": "no growth of WSi2, with solid C favoured", "175 to 200 °C": "no growth of WSi2, with solid WC favoured", "225 to 350 °C": "no growth of WSi2", "375 °C": "no growth of WSi2; the precursor by itself deposits more if its residues can form WC", "400 to 650 °C": "no growth of WSi2"}}, "one_simulated_cycle": {"about": "Cycle 100 of rev-vdW-DF2's simulation at 250 °C, on each nm². Only the largest amounts are given.", "doses": [{"dose": "W(CO)6", "gases_given_off_less_taken_up": {"CO(g)": 4.2, "W(CO)6(g)": -0.97, "H2(g)": 0.056}, "left_after_its_purge": {"Si*": 3.6, "W(CO)2*": 3.6, "H*": 2.4}, "change_in_solids": {"WSi2(s)": 0.15}}, {"dose": "SiH4", "gases_given_off_less_taken_up": {"H2(g)": 3.3, "SiH4(g)": -1.9, "CO(g)": 0.86}, "left_after_its_purge": {"Si*": 4.7, "H*": 3.6, "W(CO)2*": 3.1}, "change_in_solids": {"WSi2(s)": 0.43}}, {"dose": "H2", "gases_given_off_less_taken_up": {"CO(g)": 0.78, "H2(g)": 0.55}, "left_after_its_purge": {"Si*": 3.9, "W(CO)2*": 2.8, "H*": 2.5}, "change_in_solids": {"WSi2(s)": 0.39}}]}, "simulated_window_up_to_400_°C": {"rev-vdW-DF2": "none", "r²SCAN+rVV10": "none", "optB88-vdW": "none", "RPBE": "none", "agreement": "No functional has one.", "rev-vdW-DF2, if every adsorbate crowds every other": "none", "self-limited growth, without the window's other conditions": {"rev-vdW-DF2": "225 to 250 °C", "r²SCAN+rVV10": "275 to 300 °C", "optB88-vdW": "225 to 250 °C", "RPBE": "none"}}}